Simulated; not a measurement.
{"title": "On GaN(0001), with three Cl for every four top Ga atoms, one Ga atom takes 2 H in exchange for the surface's halide", "sort": "ligand exchange", "process": "A model of a step in thermal atomic layer etching. Materials and reagents are varied systematically, so this pair needn't be a known or workable etch.", "surface": "GaN(0001), with three Cl for every four top Ga atoms. The reacting atom is one of the top Ga atoms, chosen for its bonds to Cl. It starts with 3 N and 2 Cl as neighbours, of which no Cl is terminal.", "notation": "Each energy is that of its equation's right side less the left, so it's negative where energy is released. What isn't in square brackets is a gas.", "series": [{"series": "On chlorides, heavier halides and chlorinated surfaces, a metal atom takes 2 H in exchange for the surface's halide", "what_changes": "the surface", "here": "GaN(0001), with three Cl for every four top Ga atoms"}, {"series": "On GaN(0001), with three Cl for every four top Ga atoms, one Ga atom takes 2 of an anionic ligand in exchange for the surface's halide", "what_changes": "the ligand", "here": "H"}, {"series": "On GaN(0001), with three Cl for every four top Ga atoms, one Ga atom takes one H after another", "what_changes": "their number", "here": 2}], "method": {"slab": "The slab was cut from the bulk crystal, with 4 bilayers, and H on three in four of the back's N atoms, which fills its bands. The lowest 2 bilayers and those H are held. For this record DFT relaxed all but the 57 held atoms of the slab's 114 (Ga₄₈N₄₈H₉Cl₉), in a periodic cell of 11.01 by 11.01 Å at 120° (1.05 nm²) that is 32.5 Å high.", "dft": "Plane-wave PAW DFT in our DFT code, with a cutoff of 570 eV (around which the plane waves fade out), a 2×2 mesh of k-points shifted from Γ by 0.5 and 0.5 of a step, Gaussian smearing of 0.02 eV and a dipole correction. Each gas is one molecule in a box, at the same cutoff. Structures were converged on r²SCAN+rVV10's own forces, to 0.03 eV/Å unless a doubt says otherwise, by our optimiser, in which a learned potential only chooses the next point. Each energy is then a single point with a search for lower electronic states, magnetic ones included. The values in HSE06-D3(BJ), rev-vdW-DF2, RPBE and ωB97M-V are such single points on r²SCAN+rVV10's structures, and not those methods' own minima or saddles. RPBE has no dispersion term, so can put a state that dispersion binds, as it does a large adsorbed molecule, far too high.", "search": "Each changed surface was searched with the potential PET-MAD-S 1.6, learned from r²SCAN without spin, with D3(BJ) added, in 144 to 528 relaxations from random starts, short hot dynamics, ligands placed anew and hops of anions. Only forms in which every ligand is whole and bonded to the reacting atom, and no other metal atom has moved by over 1.6 Å, were counted. Those counts include a deeper search, from new starts and with more moves of anions, for the surface with 2 H on its Ga atom and 2 Cl fewer. Molecules' shapes and spins were searched with the learned potential OrbMol-v2. DFT relaxed the lowest one or few of each, and its own lowest is given. A lower form may exist."}, "known_errors": ["This sort missed our check against the temperatures at which chlorosilanes and TiCl₄ begin to etch fluoride powders, which tests only an order. Over 17 cases, the energy of an atom's whole removal from one flat face in r²SCAN+rVV10 put 28 of 38 like pairs (74%) in the measured order, where the mark was 75% and chance gives 50%. Those cases rest on seven slabs, and no other ligand or sort of surface was tested.", "A search with twice the effort and another seed led DFT to a form of one of the changed surfaces over 0.1 eV lower in 11 of 46 repeated cases (by up to 1.33 eV). Those repeats were made without any deeper search. On halides, slabs with 1.5 to 2.1 times the atoms changed 12 cases' energies by 0.076 eV on average (2.1% of their mean size), and by at most 0.22. VASP, on the same structures and where it found the same total moments, changed 26 cases' energies by 0.035 eV on average (1.3% of their mean size), and by at most 0.18. A finer k-mesh changed 24 cases' energies by 0.007 eV on average (0.2% of their mean size), and by at most 0.08.", "With two or more ligands on the atom, one search alone can miss a far lower form. ", "Molecules and crystals passed our check of the changes between like cases, against measured or tabulated enthalpies, which include the vibrations that these energies lack. r²SCAN+rVV10's mean errors, with their shares of the enthalpies' mean size, were 0.17 eV (5%) for 19 sublimations of halides, 0.10 eV (9%) for 13 gaseous dimers and adducts, 0.31 eV (33%) for 9 gas reactions that each exchange two to four F for Cl (half of it from InF₃ alone) and 0.33 eV (35%) for 4 reactions that form gaseous acetylacetonates. In the first two groups its values mostly lie above the enthalpies. On r²SCAN+rVV10's structures the four shares were 4, 8, 50 and 52% in HSE06-D3(BJ); 11, 10, 39 and 46% in rev-vdW-DF2; 43, 42, 41 and 53% in RPBE; 4, 5, 35 and 24% in ωB97M-V.", "Energies are electronic ones, extrapolated to no smearing, with no zero-point, thermal or entropy terms and no spin–orbit coupling. They hold for this slab and coverage, and the slab's size wasn't varied for this case.", "These are differences between minima. No barrier was calculated, nor any decomposition of the ligands, and each gas is the one written molecule, though some would condense or form larger ones."], "doubts": ["The slab is undoped, so the field of the crystal's spontaneous polarisation isn't screened by carriers."], "values": [{"quantity": "energy to take up the last ligand from its acid", "definition": "[the surface with 1 H on its Ga atom and 1 Cl fewer] + H₂ → [the surface with 2 H on its Ga atom and 2 Cl fewer] + HCl", "eV": {"r²SCAN+rVV10": 4.04, "HSE06-D3(BJ)": 4.12, "rev-vdW-DF2": 3.81, "RPBE": 2.99, "ωB97M-V": 4.21}, "agreement": "The 4 methods with dispersion agree on the sign, and span 0.40 eV, or 10% of r²SCAN+rVV10's value. RPBE, without dispersion, has the same sign as r²SCAN+rVV10."}], "notes": ["With 1 H, 3 of the surface's own Cl have gone to new sites, and that state's energy includes this, on which the methods can differ much.", "In the search for the surface with 2 H on its Ga atom and 2 Cl fewer, the learned potential met a form 3.17 eV below its own lowest, in which a ligand broke up or bonded to another atom than a metal's, and which DFT didn't calculate. That form was passed over, so the state may be metastable.", "With 2 H, the Ga atom has moved 5.0 Å from its site, and is already partly removed, with no bond left to the N of the crystal."], "states": {"about": "All of these are r²SCAN+rVV10's, unless a key names another method. An atom's number is its place in the cell, and a bonded neighbour is any atom within about 1.3 times the sum of the covalent radii. A slab's gap and edges are those of the whole thin slab at its k-points, surface states and underside included, so they aren't the material's own. Those points omit Γ, so they can overstate even the slab's gap, and serve only to compare states. The dipole is the whole cell's, and is positive where its positive end is on top. Numbers differ from state to state. Positions are those of the reacting atom, its ligands and their bonded neighbours, or of the atoms around a vacancy, with the vacuum along +z.", "each": [{"state": "the starting surface", "formula": "Ga₄₈N₄₈H₉Cl₉", "bonded_neighbours_Å": {"Ga90": "N74 1.95, N78 1.97, N81 1.98, Cl111 2.58, Cl107 2.64"}, "bonds_that_tie_it_to_the_surface_Å": {"Ga90": [1.95, 1.97, 1.98, 2.58, 2.64]}, "bader_charges_e": {"Ga90": 1.68}, "gap_eV": {"r²SCAN+rVV10": 3.03, "HSE06-D3(BJ)": 3.75}, "band_edges_from_the_vacuum_eV": {"r²SCAN+rVV10": {"highest_filled": -7.92, "lowest_empty": -4.89}, "HSE06-D3(BJ)": {"highest_filled": -8.5, "lowest_empty": -4.75}}, "dipole_e_Å": -2.03, "positions_Å": "N74 3.71 -0.10 14.73; N78 3.63 3.10 14.79; N81 6.39 1.68 14.70; Ga90 4.57 1.50 15.44; Cl107 2.76 0.96 17.29; Cl111 6.00 0.35 17.26"}, {"state": "the surface with 1 H on its Ga atom and 1 Cl fewer", "formula": "Ga₄₈N₄₈H₁₀Cl₈", "other_starts_relaxed_by_dft_lie_higher_by_eV": [0.0, 0.0, 0.0], "bonded_neighbours_Å": {"Ga90": "H114 1.53, N74 1.97, N78 1.99, N81 2.00"}, "bonds_that_tie_it_to_the_surface_Å": {"Ga90": [1.97, 1.99, 2.0]}, "ligands'_bonds_to_metal_atoms_Å": ["H: H114–Ga90 1.53"], "rise_from_its_starting_place_Å": 0.07, "bader_charges_e": {"Ga90": 1.47, "H114": -0.32}, "gap_eV": {"r²SCAN+rVV10": 2.64, "HSE06-D3(BJ)": 3.38}, "dipole_e_Å": -2.14}, {"state": "the surface with 2 H on its Ga atom and 2 Cl fewer", "formula": "Ga₄₈N₄₈H₁₁Cl₇", "other_starts_relaxed_by_dft_lie_higher_by_eV": [0.0, 0.01, 0.03], "bonded_neighbours_Å": {"Ga90": "H113 1.52, H114 1.62, Cl111 2.30, Cl110 2.30"}, "bonds_that_tie_it_to_the_surface_Å": {"Ga90": [2.3, 2.3]}, "ligands'_bonds_to_metal_atoms_Å": ["H: H113–Ga90 1.52", "H: H114–Ga90 1.62, H114–Ga96 1.77"], "rise_from_its_starting_place_Å": 2.73, "bader_charges_e": {"Ga90": 1.39, "H113": -0.26, "H114": -0.43, "sum over the ligands": -0.7}, "gap_eV": {"r²SCAN+rVV10": 2.07, "HSE06-D3(BJ)": 2.86}, "band_edges_from_the_vacuum_eV": {"r²SCAN+rVV10": {"highest_filled": -5.97, "lowest_empty": -3.9}, "HSE06-D3(BJ)": {"highest_filled": -6.55, "lowest_empty": -3.69}}, "dipole_e_Å": -1.42, "positions_Å": "Ga90 8.74 1.59 18.18; Ga96 10.03 1.59 15.21; Cl110 7.26 -0.09 17.65; Cl111 7.26 3.26 17.65; H113 9.18 1.59 19.63; H114 9.81 1.59 16.97"}, {"state": "H₂", "formula": "H₂", "bonded_neighbours_Å": {"H1": "H2 0.74"}, "bader_charges_e": {"H1": 0.0, "H2": 0.0}}, {"state": "HCl", "formula": "HCl", "bonded_neighbours_Å": {"H1": "Cl2 1.28"}, "bader_charges_e": {"H1": 0.29, "Cl2": -0.29}}]}, "run_times": ["r²SCAN+rVV10 relaxation in our DFT code, with the learned potential PET-MAD choosing the steps, 9 runs (114 atoms): 104 to 748 s each on 16 vCPUs (AMD EPYC, Intel Xeon).", "r²SCAN+rVV10 single point in our DFT code, with a search for lower electronic states, 9 runs (114 atoms): 145 to 405 s each on 16 vCPUs (AMD EPYC, Intel Xeon).", "search for low forms with the learned potential PET-MAD and D3(BJ), 4 runs (114 atoms): 1,334 to 3,644 s each on 16 vCPUs (AMD EPYC).", "rev-vdW-DF2 single point in our DFT code, with a search for lower electronic states, 3 runs (114 atoms): 173 to 252 s each on 16 vCPUs (Intel Xeon).", "RPBE single point in our DFT code, with a search for lower electronic states, 3 runs (114 atoms): 128 to 323 s each on 16 vCPUs (AMD EPYC, Intel Xeon).", "HSE06-D3(BJ) single point in our DFT code, with a search for lower electronic states, 3 runs (114 atoms): 27 to 31 s each on one H100.", "ωB97M-V single point in our DFT code, with a search for lower electronic states, 3 runs (114 atoms): 73 to 77 s each on one H100.", "search for a molecule's low forms with the learned potential OrbMol-v2, 2 runs (2 atoms): 9 to 16 s each on 8 vCPUs (AMD EPYC).", "r²SCAN+rVV10 relaxation of a molecule in our DFT code, with the learned potential OrbMol-v2 choosing the steps, 2 runs (2 atoms): 10 to 13 s each on 16 vCPUs (AMD EPYC).", "r²SCAN+rVV10 single point of a molecule in our DFT code, with a search for lower electronic states, 2 runs (2 atoms): 37 s each on 8 vCPUs (AMD EPYC).", "rev-vdW-DF2 single point of a molecule in our DFT code, with a search for lower electronic states, 2 runs (2 atoms): 16 to 21 s each on 8 vCPUs (AMD EPYC).", "RPBE single point of a molecule in our DFT code, with a search for lower electronic states, 2 runs (2 atoms): 8 to 9 s each on 8 vCPUs (AMD EPYC).", "HSE06-D3(BJ) single point of a molecule in our DFT code, with a search for lower electronic states, 2 runs (2 atoms): 17 to 20 s each on 8 vCPUs (AMD EPYC).", "ωB97M-V single point of a molecule in our DFT code, with a search for lower electronic states, 2 runs (2 atoms): 60 to 71 s each on 8 vCPUs (AMD EPYC)."]}